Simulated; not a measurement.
{"step": "HCl* → Cl* + H*", "covered_by": "Si*, 3 in the cell, or 2.6 a nm²", "face": "NiSi(111)", "about": "Part of a network of reactions for the thermal atomic layer deposition of NiSi on itself. The slab was cut from the crystal at rev-vdW-DF2's lattice (a = 5.156, b = 3.364, c = 5.600 Å), and is 8.2 Å thick, with its lowest 57% of atoms held and Ni and Si outermost. In rev-vdW-DF2 it had the lowest surface energy, by only 1 to 3%, of 39 endings of 9 low-index faces that aren't polar, each in its smallest cell, at chemical potentials midway between those of the film's equilibria with its two neighbouring solids. In rev-vdW-DF2's tests of this slab with Cl, CO and an adatom, a finer k-mesh than the energies' moved an energy of adsorption by up to 0.01 eV (0.8%), a wider cell (where the site was the same) by 0.009 eV (0.7%), and more held layers by 0.03 eV (2.3%), where the percentages are of those energies' mean size.", "method": "Plane-wave PAW DFT in our DFT code. rev-vdW-DF2 made the structures and vibrations, from starts that learned potentials proposed, and r²SCAN+rVV10, optB88-vdW and RPBE are single points on those structures. optB88-vdW is close kin to rev-vdW-DF2, so their agreement shows little. RPBE has no dispersion, so it binds large fragments too weakly, to the slab and to each other. A star marks what is adsorbed. Energies are electronic, with no zero-point energy unless they say so. PET-MAD ran with D3 dispersion. The slab is Ni42Si48, with its lowest 51 atoms held, in a cell of 1.16 nm² by 25 Å, with a dipole correction. Its k-mesh is 2×2 shifted for structures and 3×3 shifted for energies, which are extrapolated from a Gaussian smearing of 0.2 eV. Each energy had a search for lower electronic states. rev-vdW-DF2's also tested for a magnet, and the other methods have spin only where it found one. In a bond or a structure the slab's atoms are marked (s) and the layer's (l), and z is from the slab's highest atom under the layer alone. Atoms count as bonded within 1.22 times the sum of their covalent radii plus 0.1 Å, and hollows of different stacking aren't told apart. Wavenumbers are with the slab held still, so by the reduced mass the stretch of a bond to one of its atoms is too low, by up to about half where that atom is much the lighter. The layer is held still too, so the stretch of a heavy atom's bond to one of its light atoms can be several times too low. The layer serves as the surface. Its atoms stay near their places in the lowest arrangement found in which all touch the slab, and none of the slab's moves by over about 1.8 Å. Each energy is taken against that layer alone. Whatever the equation names is added to the whole layer. Whether such a layer would form, or last at a process's temperature, isn't tested here. Each reactant and product is at its lowest found, in a cell of its own with the whole layer.", "the_layer_alone_in_rev-vdW-DF2": {"copies_by_their_bonds": {"Si to 2 Ni and 3 Si": 3}}, "search": "The learned potential PET-MAD began 18 scans and 40 guesses with the bonds half made, and refined the lowest. DFT tried 3 of its lowest paths, and a lower one may exist. Moves between sites are taken to be faster than the step.", "known_errors": ["Against 15 barriers of small molecules on Ru, Rh, Ir and NiAl, derived from measurements (three are those of functionals that match molecular beams, one of them RPBE), the mean absolute error was 0.41 eV (46% of the mean size) in rev-vdW-DF2, 0.50 (55%) in r²SCAN+rVV10, 0.35 (39%) in optB88-vdW and 0.16 (18%) in RPBE. On average rev-vdW-DF2 put the 7 from the gas 0.56 eV (77%) too low, the 5 splittings on the surface 0.29 eV (31%) too low and the 3 recombinations 0.28 eV (22%) too high. In rev-vdW-DF2, 29 differences between them of over 0.2 eV (0.87 on average) were 58% off, and 86% had the right sign. So rev-vdW-DF2 missed our pass mark (0.2 eV and 25%, with differences under 50% off and 85% right in sign). RPBE met it. Trends between faces are barely tested. No measured case had a halogen, a precursor or a large ligand, or was on Mo or a silicide.", "That check is of clean faces. Among spectators only two values were checked, water's binding among O on Ru and CO's barrier to burning among O on Rh (with 0.44 of a layer, against the measured 0.5), and the mean absolute error was 0.18 eV (20% of the mean size) in rev-vdW-DF2, 0.33 (37%) in r²SCAN+rVV10, 0.18 (21%) in optB88-vdW and 0.27 (30%) in RPBE. These are too few for a pass.", "A lower arrangement may exist. A fragment that is no step's reactant has seldom had such a start.", "Of 161 random states and tops on covered faces, a search twice as long from another seed found one lower by over 0.1 eV for 29 (18%), by 1.12 eV at most, and only a higher one for 25. It found one for 1 of the 2 that had none.", "In 14 random cases with no spin in the narrower cells, VASP's r²SCAN+rVV10 gave the saddles' heights over their two ends within 0.008 eV of this program's on average (1.0% of their mean size), and 0.04 eV at worst."], "outcome": "The top is a saddle that was converged on DFT's forces, with a negative curvature along its mode. DFT relaxations from its two sides gave the structures before and after it. Those could stop at 0.05 eV/Å, so either may be a shelf and no true minimum.", "top_above_the_reactants_eV": {"covered": {"rev-vdW-DF2": 0.15, "r²SCAN+rVV10": 0.19, "optB88-vdW": 0.16, "RPBE": 0.25, "range": "0.10 eV, 53% of their mean size (0.04 eV without RPBE)"}, "clean": {"rev-vdW-DF2": 0.06, "r²SCAN+rVV10": 0.01, "optB88-vdW": 0.1, "RPBE": 0.14}}, "top_above_the_free_molecule_eV": {"covered": {"rev-vdW-DF2": -0.11, "r²SCAN+rVV10": -0.06, "optB88-vdW": -0.14, "RPBE": 0.28, "range": "0.42 eV, 285% of their mean size (0.08 eV without RPBE)", "signs": "differ, but only by RPBE's"}, "clean": {"rev-vdW-DF2": -0.22, "r²SCAN+rVV10": -0.28, "optB88-vdW": -0.21, "RPBE": 0.18}}, "top_above_the_products_eV": {"covered": {"rev-vdW-DF2": 1.47, "r²SCAN+rVV10": 1.72, "optB88-vdW": 1.5, "RPBE": 1.54, "range": "0.25 eV, 16% of their mean size (0.25 eV without RPBE)"}, "clean": {"rev-vdW-DF2": 1.94, "r²SCAN+rVV10": 2.17, "optB88-vdW": 2.02, "RPBE": 1.96}}, "reaction_energy_eV": {"covered": {"rev-vdW-DF2": -1.32, "r²SCAN+rVV10": -1.53, "optB88-vdW": -1.35, "RPBE": -1.3, "range": "0.23 eV, 17% of their mean size (0.21 eV without RPBE)", "signs": "agree"}, "clean": {"rev-vdW-DF2": -1.89, "r²SCAN+rVV10": -2.16, "optB88-vdW": -1.92, "RPBE": -1.82}}, "rise_of_the_top_from_the_clean_face_eV": {"rev-vdW-DF2": 0.12, "r²SCAN+rVV10": 0.22, "optB88-vdW": 0.07, "RPBE": 0.1, "range": "0.15 eV, 118% of their mean size (0.15 eV without RPBE)", "signs": "agree"}, "rates": {"about": "By transition-state theory, at kT/h over the highest in free energy of the top and the two sides, with no tunnelling, diffusion or count of equivalent paths. Where two fragments meet, a constant is per site, and is to be multiplied by both coverages. The adsorbate's atoms vibrate harmonically on a rigid slab, with imaginary modes and those under 50 cm⁻¹ raised to that, which understates the entropy of what is loosely bound. They leave out the layer's own vibrations and the entropy of its arrangements.", "°C": [200, 300, 400], "forward": {"rev-vdW-DF2_zero_point_change_to_the_top_eV": -0.07, "rev-vdW-DF2_prefactor_over_the_top_at_300_°C_per_s": "3.7e+11", "log10_rate_constant_per_s": {"rev-vdW-DF2": [10.8, 10.9, 11.0], "r²SCAN+rVV10": [10.3, 10.5, 10.7], "optB88-vdW": [10.7, 10.8, 10.9], "RPBE": [9.7, 10.0, 10.3], "range": [1.1, 0.9, 0.7], "range_without_RPBE": [0.5, 0.4, 0.3]}}, "backward": {"rev-vdW-DF2_zero_point_change_to_the_top_eV": -0.1, "rev-vdW-DF2_prefactor_over_the_top_at_300_°C_per_s": "6.8e+12", "log10_rate_constant_per_s": {"rev-vdW-DF2": [-1.8, 0.8, 2.6], "r²SCAN+rVV10": [-4.5, -1.5, 0.7], "optB88-vdW": [-2.2, 0.5, 2.3], "RPBE": [-2.6, 0.1, 2.1], "range": [2.7, 2.3, 1.9], "range_without_RPBE": [2.7, 2.3, 1.9]}}, "from_the_gas": {"about": "Of an ideal gas that is trapped at every collision, and then either leaves or takes this step, on 15 sites a nm².", "collisions_per_site_and_s_at_10_Pa": [13000.0, 12000.0, 11000.0], "log10_chance_per_collision": {"rev-vdW-DF2": [-0.9, -1.1, -1.2], "r²SCAN+rVV10": [-1.3, -1.4, -1.5], "optB88-vdW": [-0.6, -0.8, -1.0], "RPBE": [-4.9, -4.4, -4.0], "range": [4.3, 3.6, 3.0], "range_without_RPBE": [0.7, 0.6, 0.5]}}}, "in_rev-vdW-DF2": {"apart": {"HCl*": "no bond to the slab", "Cl*": "Cl to 1 Si", "H*": "H to 1 Si"}, "along_the_path": {"before": {"eV_against_the_top_on_the_structures_mesh": -0.12, "parting_Cl1–H2_Å": 1.32, "bonded": "no bond to the slab"}, "top": {"eV_against_the_top_on_the_structures_mesh": 0.0, "parting_Cl1–H2_Å": 1.5, "bonded": "H to 1 Si"}, "after": {"eV_against_the_top_on_the_structures_mesh": -1.09, "parting_Cl1–H2_Å": 2.89, "bonded": "Cl to 1 Si; H to 1 Si"}}, "at_the_top": {"bonds_to_the_slab_Å": {"H2–Si(l)": [1.87]}, "own_bonds_Å": {"Cl1–H2": 1.5}, "bader_charge_e": -0.27, "bader_charges_e": {"Cl1": -0.42, "H2": 0.15}, "work_function_eV": {"the_layer_alone": 4.85, "with_it": 5.1}, "wavenumbers_cm-1": "309i 53 122 431 586 802", "structure_Å": "Cl1 0.00 0.00 2.45; H2 -0.96 -1.03 1.94; Si(l) -1.69 -2.21 0.68"}}, "run_times": ["a search for a fragment's layers with the learned potential PET-MAD (111 atoms): 1,681 s on 16 vCPUs (AMD EPYC).", "anneals by molecular dynamics, and relaxations with a learned potential, and not DFT (93 atoms): 109 s on one shared H100.", "relaxations with a learned potential, and not DFT (93 atoms): 1 s on one shared H100.", "rev-vdW-DF2 relaxation of a slab in our DFT code, 2 runs (93 atoms): 56 to 58 s each on 16 vCPUs (AMD EPYC).", "rev-vdW-DF2 single point on a slab in our DFT code, with a search for lower electronic states, 3 runs (93 to 95 atoms): 19 to 301 s each on 16 vCPUs (AMD EPYC).", "a search for a fragment's poses with the learned potential PET-MAD (95 atoms): 400 s on 16 vCPUs (Intel Xeon).", "a search for a step's saddles with the learned potential PET-MAD (95 atoms): 2,323 s on 16 vCPUs (Intel Xeon).", "rev-vdW-DF2 search for a saddle and its ends in our DFT code, with the learned potential PET-MAD choosing the steps (95 atoms): 640 s on 16 vCPUs (AMD EPYC).", "r²SCAN+rVV10 single point on a slab in our DFT code, with a search for lower electronic states, 2 runs (93 to 95 atoms): 116 to 130 s each on 16 vCPUs (AMD EPYC).", "optB88-vdW single point on a slab in our DFT code, with a search for lower electronic states, 2 runs (93 to 95 atoms): 39 to 82 s each on 16 vCPUs (AMD EPYC, Intel Xeon).", "RPBE single point on a slab in our DFT code, with a search for lower electronic states, 2 runs (93 to 95 atoms): 47 to 108 s each on 16 vCPUs (AMD EPYC, Intel Xeon).", "rev-vdW-DF2 force constants of an adsorbate by finite differences in our DFT code (95 atoms): 181 s on 16 vCPUs (AMD EPYC)."]}